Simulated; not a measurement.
{"property": "hyperfine couplings of a paramagnetic defect, as ESR and ENDOR would see them", "host": "4H-SiC", "formula": "SiC", "defect": "F on a site of C next to vanadium (V, which isn't a vacancy) on a site of Si", "symbol": "F_C–V_Si", "charge": 0, "spin_S": "1", "lies_on": "the hexagonal site of Si and the quasi-cubic site of C", "method": "Every coupling is calculated by DFT, and not measured, in the plane-wave PAW program VASP 6.6.1 (a patched build), with the tensors as in Szász, Hornos, Marsman and Gali (Phys. Rev. B 88, 075202). Each is under its method's name: the screened hybrid HSE06; DD-PBE0, an unscreened hybrid with a share of 1/ε∞ = 0.151 of exact exchange (with ε∞ from r²SCAN in our DFT code); the meta-GGA r²SCAN; or the GGA PBEsol. With less exact exchange a trapped carrier tends to spread further. The cell has 160 sites, on r²SCAN's lattice from our DFT code, with the Γ point alone, a cutoff of 400 eV and the PAW files C, F, Si_GW and V_pv. The starting structure and the spin came from an earlier search over sites, shapes and spins, in r²SCAN and HSE06 in our DFT code. HSE06 relaxed it at that spin, aiming at forces under 0.05 eV/Å. Each method was then made self-consistent at that one structure and spin, from HSE06's orbitals. To show the one k-point's error, which is probably smaller in the hybrids, PBEsol was also run on a 2×2×2 Monkhorst–Pack mesh. The contact term includes VASP's perturbative term for the core's polarisation at C, F and V, which VASP finds with a GGA's potential in every method. It leaves out the frozen core's polarisation at Si. No zero-field splitting is given, since this method can't give one for spins on heavier atoms or on separate anions. The calculation is scalar-relativistic, with no spin–orbit coupling, and so has no g shift and no orbital term. It has no vibrations either. Nuclear spins, moments and abundances are from EasySpin's table, after Stone (IAEA INDC(NDS)-0658 and 0650). For V the quadrupole moment is from Stone's later table (INDC(NDS)-0833).", "lab_check": "For transition-metal guests' own nuclei, the method missed its check against 28 measured couplings: HSE06's median error in a coupling's size was 39%, with 8 within 30%. DD-PBE0's was 39%, r²SCAN's 51% and PBEsol's 48%. Even the 16 d³ and d⁵ ions of V to Fe, which have little orbital moment, were all too small in size in HSE06, by 30 to 57%. The 5 d⁷ and d⁸ ions of Co, Ni and Cu, whose orbital term is left out, were all too large, by 15 to 216%. For nuclei other than transition-metal guests' own, the method passed its check against 73 measured couplings of 45 centres: HSE06's median error in a coupling's size was 7%, with 65 within 30%. DD-PBE0's was 7%, r²SCAN's 10% and PBEsol's 19%. HSE06's median error in 16 measured quadrupole couplings' sizes was 8%, and 58 of 71 centres had the point group of their source's model. Signs weren't checked, and many of the measured values were read from abstracts or from others' tables. Another 8 measured centres have no finished calculation.", "known_error": "In tests in HSE06 on a few centres, the largest coupling of the atom with the most spin changed by up to 7% in a cell twice as large (5 centres, in SiC, AlN, Si₃N₄ and HfO₂), by up to 3% with a higher cutoff and finer grids (9 centres), and by under 1% when relaxed further (10). In the first two of those tests, weaker couplings changed by up to 11% and 6%. All of those were at the Γ point. For five more centres in smaller cells of InGaZnO₄, In₂O₃ and ZnO, three of them at a mean-value point, the higher cutoff and finer grids changed none by over 4%. In narrower gaps the spin reaches further, and the errors are larger: for Se⁺ in Si, in PBEsol, 512 sites on a mesh changed the nearest Si's coupling by about 20%, and a weaker one by over a factor of two. Each PAW file was tested on a few small radicals or free ions, against all-electron X2C in PySCF in the same functional, with the coupling's operator by our own code. Each isotope below has VASP's error in a for the worst test with s-like spin, and for the worst with pure p or d spin, whose a comes from polarisation alone, where there was such a test. Those errors are percentages of the all-electron HSE06 value, and a positive one lies on the side away from zero. With p or d spin, much of r²SCAN's and PBEsol's difference from HSE06 in a is this error in the core's treatment, so b and the atoms' spins compare the functionals more fairly. The field gradients weren't tested in that way. Quadrupole couplings of B, Zn, Ga, Ge and In may be somewhat off. Searching 61 defects again, with three times the random moves, found a lower state at 7 of their 183 stable charges (4%).", "definitions": "Couplings are for H = S·A·I, with the state's whole spin S, and include the sign of the isotope's magnetic moment. The isotropic part a is the contact term. The axial part b is half of the dipolar principal value of largest size, so an axial tensor has a + 2b along its axis and a − b across it. At g = 2, 28.0 MHz splits a line by 1 mT. Vzz is the electric field gradient's principal value of largest size, and η is |Vxx − Vyy|/|Vzz|. In the methods other than HSE06, b and Vzz are from the principal values whose axes lie nearest to HSE06's. An atom's spin is the net spin, in electrons, of all the space that is nearer to it than to any other atom, so a vacancy's is shared among its neighbours. The parts by angular momentum are those within its PAW sphere, which misses much of a diffuse orbital and can take in some of a neighbour's. Places are in Å from the defect's middle. They and the axes are in the Cartesian frame of the primitive cell below. A small v is a vacancy.", "notes": ["Spin lies in the d shell of V. Except in high-spin d⁵ and octahedral d³, the missing orbital term can change its couplings by up to a factor of three, or even their sign."], "structure_in_HSE06": {"in_words": "One F lies 0.85 Å from a 4-fold site of C, with 1 Si at 1.65 Å and 1 V at 1.95 Å. One V lies on a 4-fold site of Si, with 1 F at 1.95 Å and 3 C at 1.99 to 2.01 Å. Those two atoms are 1.95 Å apart.", "atoms_as_element_x_y_z_spin": ["F 0.58 -0.33 -0.70 0.04", "V -0.58 0.33 0.70 1.87", "Si 0.90 -0.52 -2.31 0.00", "C -0.55 0.32 2.70 -0.02", "C -0.59 2.21 -0.03 -0.02", "C -2.21 -0.59 -0.03 -0.02", "Si 1.10 -2.28 0.78 0.01", "Si 2.54 0.19 0.79 0.01", "C 0.95 1.28 -2.61 0.00", "C -0.63 -1.46 -2.61 0.00"]}, "spin_on_all_atoms_by_element": {"HSE06": {"C": -0.03, "F": 0.04, "Si": 0.12, "V": 1.87}, "DD-PBE0": {"C": -0.01, "F": 0.05, "Si": 0.14, "V": 1.82}, "r²SCAN": {"C": -0.01, "F": 0.05, "Si": 0.16, "V": 1.81}, "PBEsol": {"C": 0.04, "F": 0.06, "Si": 0.22, "V": 1.68}, "PBEsol on the mesh": {"C": 0.04, "F": 0.06, "Si": 0.21, "V": 1.69}}, "isotopes": {"⁵¹V": {"I": "7/2", "γ/2π_MHz/T": 11.213, "Q_barn": -0.052, "natural_abundance_percent": 99.75, "tests_on_radicals": {"with pure d spin": {"all_electron_a_in_HSE06_MHz": -278, "VASP's_error_percent": {"HSE06": 1, "PBEsol": 5}}}}, "¹⁹F": {"I": "1/2", "γ/2π_MHz/T": 40.078, "natural_abundance_percent": 100.0, "tests_on_radicals": {"with s-like spin": {"all_electron_a_in_HSE06_MHz": 999, "VASP's_error_percent": {"HSE06": -1, "r²SCAN": 7, "PBEsol": 0}}, "with pure p spin": {"all_electron_a_in_HSE06_MHz": 153, "VASP's_error_percent": {"HSE06": 32, "r²SCAN": 205, "PBEsol": 59}}, "VASP's_error_in_b_in_HSE06_percent": 1}}, "²⁹Si": {"I": "1/2", "γ/2π_MHz/T": -8.465, "natural_abundance_percent": 4.6832, "tests_on_radicals": {"with s-like spin": {"all_electron_a_in_HSE06_MHz": -416, "VASP's_error_percent": {"HSE06": 1, "r²SCAN": -5, "PBEsol": 2}}, "with pure p spin": {"all_electron_a_in_HSE06_MHz": -145, "VASP's_error_percent": {"HSE06": 3, "r²SCAN": -15, "PBEsol": 8}}, "VASP's_error_in_b_in_HSE06_percent": -1}}, "¹³C": {"I": "1/2", "γ/2π_MHz/T": 10.708, "natural_abundance_percent": 1.07, "tests_on_radicals": {"with s-like spin": {"all_electron_a_in_HSE06_MHz": 288, "VASP's_error_percent": {"HSE06": 1, "r²SCAN": 9, "PBEsol": 5}}, "with pure p spin": {"all_electron_a_in_HSE06_MHz": 83.2, "VASP's_error_percent": {"HSE06": 5, "r²SCAN": 40, "PBEsol": 19}}, "VASP's_error_in_b_in_HSE06_percent": 3}}}, "about_the_shells": "No symmetry was imposed on the runs. The approximate point group has those of the crystal's operations that keep the nearby atoms within 0.07 Å (0.2 Å in a flexible network, if its bonds match), and the main spins and their couplings within 15%, in HSE06 or on a mesh if one was run. Spins and tensors are averaged over it, since the supercell and its k-point often have less symmetry than the defect. Where they split like nuclei by more than that, the group found is too low. A shell is the nuclei of one element that lie about as far from the defect's middle and whose principal values match within about 5% of the largest, by symmetry or by chance. Its values are their mean, and its place, neighbours and axis are those of one of them. Only the defect's own atoms, those with the most spin and the most strongly coupled are given, and none that lies nearly as close to the defect's image in the next cell. The values are for one frozen structure, whose spin can be gathered on fewer atoms than ESR finds. A real centre that hops or tunnels between like distortions shows their average, and one on another of the host's sites may differ.", "approximate_point_group": "Cs", "shells": [{"nucleus": "⁵¹V", "count": 1, "role": "the defect's own and the one with the most spin in HSE06", "place_Å": "-0.58 0.33 0.70", "neighbours": "1 F at 1.95 Å and 3 C at 1.99 to 2.01 Å", "spin_on_each_atom": {"HSE06": 1.868, "DD-PBE0": 1.818, "r²SCAN": 1.806, "PBEsol": 1.677, "PBEsol on the mesh": 1.688}, "spin_in_its_sphere_in_HSE06": {"s": 0.018, "p": 0.006, "d": 1.8}, "isotropic_a_MHz": {"HSE06": -60.9, "DD-PBE0": -55.4, "PBEsol": -44.4, "PBEsol on the mesh": -44.8}, "core's_part_of_a_in_HSE06_MHz": -230, "axial_b_MHz": {"HSE06": -33.3, "DD-PBE0": -33.8, "r²SCAN": -30.2, "PBEsol": -35.5, "PBEsol on the mesh": -33.5}, "principal_values_in_HSE06_MHz": [-128, -36.9, -18.3], "axis_of_b_in_HSE06": "0.24 -0.14 0.96", "quadrupole_coupling_eQVzz/h_MHz": {"HSE06": -6.04, "DD-PBE0": -5.9, "r²SCAN": -6.14, "PBEsol": -5.52, "PBEsol on the mesh": -5.61}, "η_in_HSE06": 0.31}, {"nucleus": "¹⁹F", "count": 1, "role": "the defect's own", "caution": "Some of these results are doubtful; see the notes after them.", "place_Å": "0.58 -0.33 -0.70", "from_the_nearest_atom_with_the_most_spin_Å": 1.95, "neighbours": "1 Si at 1.65 Å and 1 V at 1.95 Å", "spin_on_each_atom": {"HSE06": 0.044, "DD-PBE0": 0.049, "r²SCAN": 0.048, "PBEsol": 0.059, "PBEsol on the mesh": 0.057}, "spin_in_its_sphere_in_HSE06": {"p": 0.008}, "isotropic_a_MHz": {"HSE06": -4.46, "DD-PBE0": -5.43, "r²SCAN": 10.2, "PBEsol": -20.5, "PBEsol on the mesh": -9.21}, "core's_part_of_a_in_HSE06_MHz": -7.53, "axial_b_MHz": {"HSE06": 13.1, "DD-PBE0": 14.4, "r²SCAN": 14.3, "PBEsol": 17.8, "PBEsol on the mesh": 18.7}, "principal_values_in_HSE06_MHz": [21.8, -18.3, -16.8], "axis_of_b_in_HSE06": "0.50 0.87 0.00", "notes_on_the_results": {"caution": ["Between the one k-point and the mesh, PBEsol differs by over a third in this shell's largest hyperfine coupling, so every method is rough there."]}}, {"nucleus": "²⁹Si", "count": 2, "place_Å": "-3.67 0.33 0.64", "from_the_nearest_atom_with_the_most_spin_Å": 3.09, "neighbours": "4 C at 1.85 to 1.91 Å", "spin_on_each_atom": {"HSE06": 0.013, "DD-PBE0": 0.014, "r²SCAN": 0.015, "PBEsol": 0.019, "PBEsol on the mesh": 0.018}, "spin_in_its_sphere_in_HSE06": {"s": 0.004, "p": 0.005}, "isotropic_a_MHz": {"HSE06": -17.8, "DD-PBE0": -18.8, "r²SCAN": -20.0, "PBEsol": -21.2, "PBEsol on the mesh": -19.2}, "axial_b_MHz": {"HSE06": -1.0, "DD-PBE0": -0.98, "r²SCAN": -0.99, "PBEsol": -0.93, "PBEsol on the mesh": -0.93}, "principal_values_in_HSE06_MHz": [-19.8, -17.0, -16.6], "axis_of_b_in_HSE06": "0.82 -0.45 -0.35"}, {"nucleus": "¹³C", "count": 2, "place_Å": "-2.21 -0.59 -0.03", "from_the_nearest_atom_with_the_most_spin_Å": 2.01, "neighbours": "3 Si at 1.85 to 1.87 Å and 1 V at 2.01 Å", "spin_on_each_atom": {"HSE06": -0.016, "DD-PBE0": -0.011, "r²SCAN": -0.012, "PBEsol": -0.003, "PBEsol on the mesh": -0.002}, "spin_in_its_sphere_in_HSE06": {"s": -0.005, "p": -0.026}, "isotropic_a_MHz": {"HSE06": -14.5, "DD-PBE0": -13.3, "r²SCAN": -12.2, "PBEsol": -11.3, "PBEsol on the mesh": -11.1}, "core's_part_of_a_in_HSE06_MHz": 2.49, "axial_b_MHz": {"HSE06": 0.43, "DD-PBE0": 0.45, "r²SCAN": 0.47, "PBEsol": 0.59, "PBEsol on the mesh": 0.46}, "principal_values_in_HSE06_MHz": [-15.2, -14.6, -13.6], "axis_of_b_in_HSE06": "-0.31 0.83 0.47"}, {"nucleus": "¹³C", "count": 1, "place_Å": "-0.55 0.32 2.70", "from_the_nearest_atom_with_the_most_spin_Å": 1.99, "neighbours": "3 Si at 1.85 to 1.86 Å and 1 V at 1.99 Å", "spin_on_each_atom": {"HSE06": -0.016, "DD-PBE0": -0.014, "r²SCAN": -0.019, "PBEsol": -0.01, "PBEsol on the mesh": -0.009}, "spin_in_its_sphere_in_HSE06": {"s": -0.004, "p": -0.023}, "isotropic_a_MHz": {"HSE06": -13.0, "DD-PBE0": -12.1, "r²SCAN": -13.1, "PBEsol": -10.6, "PBEsol on the mesh": -10.6}, "core's_part_of_a_in_HSE06_MHz": 2.12, "axial_b_MHz": {"HSE06": -0.46, "DD-PBE0": -0.5, "r²SCAN": -0.73, "PBEsol": -0.63, "PBEsol on the mesh": -0.58}, "principal_values_in_HSE06_MHz": [-13.9, -12.6, -12.5], "axis_of_b_in_HSE06": "0.69 -0.40 -0.60"}, {"nucleus": "²⁹Si", "count": 2, "place_Å": "0.96 2.99 0.65", "from_the_nearest_atom_with_the_most_spin_Å": 3.07, "neighbours": "4 C at 1.85 to 1.91 Å", "spin_on_each_atom": {"HSE06": 0.009, "DD-PBE0": 0.01, "r²SCAN": 0.011, "PBEsol": 0.013, "PBEsol on the mesh": 0.013}, "spin_in_its_sphere_in_HSE06": {"s": 0.003, "p": 0.004}, "isotropic_a_MHz": {"HSE06": -11.7, "DD-PBE0": -12.1, "r²SCAN": -13.3, "PBEsol": -12.6, "PBEsol on the mesh": -11.7}, "axial_b_MHz": {"HSE06": -0.85, "DD-PBE0": -0.83, "r²SCAN": -0.84, "PBEsol": -0.73, "PBEsol on the mesh": -0.79}, "principal_values_in_HSE06_MHz": [-13.4, -11.1, -10.7], "axis_of_b_in_HSE06": "0.67 0.62 0.41"}, {"nucleus": "²⁹Si", "count": 2, "place_Å": "-2.15 -0.55 -1.90", "from_the_nearest_atom_with_the_most_spin_Å": 3.16, "neighbours": "4 C at 1.87 to 1.90 Å", "spin_on_each_atom": {"HSE06": 0.006, "DD-PBE0": 0.007, "r²SCAN": 0.007, "PBEsol": 0.009, "PBEsol on the mesh": 0.009}, "spin_in_its_sphere_in_HSE06": {"s": 0.002, "p": 0.003}, "isotropic_a_MHz": {"HSE06": -8.71, "DD-PBE0": -9.21, "r²SCAN": -10.5, "PBEsol": -10.3, "PBEsol on the mesh": -9.84}, "axial_b_MHz": {"HSE06": -0.68, "DD-PBE0": -0.65, "r²SCAN": -0.64, "PBEsol": -0.56, "PBEsol on the mesh": -0.58}, "principal_values_in_HSE06_MHz": [-10.1, -8.11, -7.95], "axis_of_b_in_HSE06": "0.29 0.08 0.95"}, {"nucleus": "²⁹Si", "count": 2, "place_Å": "-2.11 -0.56 3.19", "from_the_nearest_atom_with_the_most_spin_Å": 3.05, "neighbours": "4 C at 1.86 to 1.89 Å", "spin_on_each_atom": {"HSE06": 0.005, "DD-PBE0": 0.006, "r²SCAN": 0.007, "PBEsol": 0.008, "PBEsol on the mesh": 0.008}, "spin_in_its_sphere_in_HSE06": {"s": 0.001, "p": 0.002}, "isotropic_a_MHz": {"HSE06": -4.83, "DD-PBE0": -4.19, "r²SCAN": -4.91, "PBEsol": -2.41, "PBEsol on the mesh": -3.47}, "axial_b_MHz": {"HSE06": -0.51, "DD-PBE0": -0.45, "r²SCAN": -0.43, "PBEsol": -0.29, "PBEsol on the mesh": -0.31}, "principal_values_in_HSE06_MHz": [-5.84, -4.52, -4.13], "axis_of_b_in_HSE06": "0.82 0.33 -0.47"}], "agreement_between_methods": {"about": "Each is against HSE06. The overlap is 1 − Σ|s − s′|/Σ(|s| + |s′|) over all atoms, and is 1 where their spins are the same. The counts and the mean are over the shells above that have a principal value of 5 MHz or more in HSE06, and the mean is of the changes' sizes, in the principal value whose axis lies nearest to that of HSE06's largest.", "DD-PBE0": {"overlap_of_the_atoms'_spins": 0.98, "shells_with_the_same_sign_of_a": "8 of 8", "same_strongest_shell": true, "mean_change_in_the_largest_principal_value_percent": 6}, "r²SCAN": {"overlap_of_the_atoms'_spins": 0.97, "shells_with_the_same_sign_of_a": "7 of 8", "same_strongest_shell": true, "mean_change_in_the_largest_principal_value_percent": 23}, "PBEsol": {"overlap_of_the_atoms'_spins": 0.91, "shells_with_the_same_sign_of_a": "8 of 8", "same_strongest_shell": true, "mean_change_in_the_largest_principal_value_percent": 20}}, "host_crystal": {"space_group": "P6_3mc", "primitive_cell_Å": ["3.0779 0.0000 0.0000", "-1.5390 2.6655 0.0000", "0.0000 0.0000 10.0772"], "supercell_matrix": [[0, 4, 0], [2, -1, -1], [-5, -2, 0]], "nearest_image_Å": 12.3}, "run_times": ["a rough start in PBEsol or PBEsol+U, an HSE06 relaxation, and the couplings in HSE06 and then in the three other methods, and in PBEsol on a mesh, in VASP (160 atoms): 5,192 s on 16 vCPUs (AMD EPYC)."]}